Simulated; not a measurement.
{"formula": "DyFe2Ge2", "space_group": "I4/mmm", "property": "Bader charges", "method": {"name": "r²SCAN, with Bader's analysis of the density", "program": "our DFT code", "known_error": "In our tests on ten compounds of lanthanides with 4f in the core, our DFT code's charge on the lanthanide was 0.03 to 0.08 e higher than VASP's, and no other element's differed by more."}, "notes": ["A Bader charge is not an oxidation state: in a salt it's usually smaller, and in an alloy it also counts how the atoms share the space.", "Our own script averages the atoms' charges, and gives any maximum of the density on a bond between two like atoms of a non-metal or metalloid to those atoms.", "Electrons between the atoms, as in an electride, count as an atom's unless the density has a maximum there.", "The remaining notes are on the crystal's structure and ground state.", "Dy is calculated as trivalent, with its 4f electrons held in the core, so their moment and levels are left out. Its PAW file is pslibrary's, regenerated with an added f projector that was set by agreement with VASP.", "r²SCAN can give a metal moments that are too large, or that the real one lacks, and can choose the wrong order."], "structure": {"cell": {"a": 3.91, "c": 10.864}, "sites": [["Dy", "2a", 0, 0, 0], ["Fe", "4d", 0, 0.5, 0.25], ["Ge", "4e", 0, 0, 0.386]], "relaxed_in": "r²SCAN", "starting_structure": "a measured one from the Crystallography Open Database"}, "values": {"mean_charges_e": {"Dy": 1.58, "Fe": 0.17, "Ge": -0.96}, "mean_basin_volumes_Å3": {"Dy": 16.3, "Fe": 13.6, "Ge": 19.8}}, "ground_state": {"method": "r²SCAN", "program": "our DFT code", "energy_above_hull_meV_per_atom": 0, "magnetic_order_without_4f_moments": "ferromagnetic"}, "run_times": {"this_property": ["Our DFT code, r²SCAN single point with Bader charges (5 atoms, 1,568 k-points, spin-polarised): 47 s on 4 vCPUs (AMD EPYC)."]}}